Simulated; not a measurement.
{"what": "The least recoil energy that knocks Cl off a surface, as in sputtering and in the ion step of plasma atomic layer etching", "surface": "Si₀.₅Ge₀.₅(100)-(2×1), with one H on each dimer atom, then modified (added HCl: 1 in the cell, or 0.8 per nm²)", "kick": "It's given to the Cl atom, along the outward normal.", "series": "Other records change the material, its ending, the modifier, its coverage, the kicked atoms or the angle.", "method": "Born–Oppenheimer molecular dynamics in plane-wave PAW DFT, with r²SCAN in VASP, a cutoff of 400 eV and no dipole correction. It has a shifted 2×2 mesh, Gaussian smearing of 0.08 eV, whose free energy it follows, and the PAW files Cl, Ge, H and Si.", "search": "The kicked atoms are given one common velocity, and the rest start still, at 0 K. Velocity Verlet moves them on VASP's forces, with no thermostat and a time step that keeps each move under about 0.1 Å. As bonds stretch, the electrons are solved again from spin-polarised starts, and a lower state is taken. A trial near the threshold then goes back to about where that state became the lower. The energy that it still gains is added to the outward motion of the kicked atoms and their ligands. A trial ends once the leading atom has turned back, or has come clear, with whatever it carries, by 2.5 Å more than the covalent radii's sum and at least 4 Å, or by 0.8 Å less once it's over the whole slab and pulled by under 0.2 eV/Å. One that does neither in 1.6 ps or 700 steps, or that nears the slab's next image, counts as not leaving. One that is clear counts as leaving if it has energy to spare. That is its kinetic energy along the normal, less the binding that remains and the numerical drift of the total energy, of which a hot molecule, or one with atoms that weren't kicked, is charged only its rise's share. The binding comes from the slab and the fragment calculated apart, each neutral and as it stands. Kicks are tried until one that takes it off and one that doesn't lie within 6%. That assumes that a stronger kick never does less, which can fail where the atom runs into others or can take them with it. Where that seemed likely, a weaker kick was tried too.", "limits": "This is one site and one direction, and counts only the first flight. What leaves is taken to be neutral, and the electrons stay in their lowest state that was found. Their total spin is free to change, which a real flight may be too quick for, and would then cost more. There are no vibrations, which would spread the threshold, and no spin–orbit coupling, which would lower it for a heavy open-shell atom. It isn't the ion energy at which sputtering begins, since an ion passes on only part of its energy, and that has to be turned outwards.", "check_against_measurements": "Three thresholds in r²SCAN were checked against electron-beam damage. A threshold's largest part is the energy to free an atom, which was checked by 24 elements' cohesive energies, without zero-point or spin–orbit terms. In r²SCAN those are a mean of 0.36 eV (6%) off, and the differences between elements 0.51 eV (25%), of which 94% have the right sign. The three thresholds meet the marks that were set beforehand, and those differences miss theirs, of 20%. Neither check has a surface of this sort, so it's unchecked.", "slab": "ClGe₂₈H₂₅Si₂₈, over 122 Å². The slab was cut from the bulk crystal, with 7 atomic layers and an H-capped back. The lowest 2 layers and their H are held. Of the surface before its modification: The alloy is one random arrangement, with each layer half Ge and every dimer Si–Ge, whereas Ge gathers at a real face. The modified layer is the lowest, in r²SCAN+rVV10 in our DFT code, of those that learned potentials proposed after 4,353 trial structures. A plasma leaves a layer that is less ordered, and often thicker. Its lattice is r²SCAN+rVV10's, from our DFT code. Its free atoms were relaxed in r²SCAN in VASP, to a largest force of 0.03 eV/Å.", "threshold_in_r²SCAN": {"eV": 4.88, "between_eV": [4.73, 4.99], "found": "where the spare energy vanishes, by interpolation", "the_Cl_leaves_just_above_it_as": "Cl", "ratio_to_the_frozen_removal_energy": 1.18}, "the_kicked_atoms": {"about": "In r²SCAN, before the kick. Bonds are judged by distance, up to 1.25 times the covalent radii's sum, but none is counted between a compound's cations, and only one for an H on a non-metal. Bader's charges scatter by about 0.1 e between like atoms, and divide a bond between the host's own atoms unreliably.", "kicked_mass_Da": 35.5, "depth_of_the_Cl_under_the_highest_atom_Å": 0.0, "bonds_to_the_rest_Å": {"Cl–Si": [2.08]}, "Bader_charges_e": {"the_kicked_Cl": -0.76, "mean_of_the_atoms_that_hold_it": {"Si": 0.8}}, "the_slab's_gap_on_these_k_points_eV": 1.75}, "frozen_removal_energy": {"about": "The energy to take the kicked atoms far away with every atom frozen, theirs and the slab's, as single points on the r²SCAN structure. The slab and the free atoms are each neutral, and each the lowest that a few starting spins led to. The other methods start from r²SCAN's electronic states, and only rVV10 has long-range dispersion. Nothing relaxes, so it's more than a desorption energy.", "eV": {"r²SCAN": 4.15, "r²SCAN+rVV10": 4.25, "PBEsol": 4.42, "RPBE": 3.92, "HSE06": 4.17}, "the_methods": "agree that it costs energy", "spread_eV": 0.5, "spread_%_of_r²SCAN's": 12.0, "moments_in_r²SCAN_μB": {"free Cl": 1, "the slab that is left": 1.0}}, "trials_in_r²SCAN": [{"kick_eV": 4.73, "outcome": "Cl comes clear, but would fall back", "after_fs": 113, "steps_calculated": 53, "highest_rise_Å": 2.9, "kinetic_energy_along_the_normal_eV": 0.31, "binding_that_remains_eV": 0.49, "spare_eV": -0.21, "gained_by_changes_of_spin_state_eV": 0.02, "drift_of_the_total_energy_%_of_the_kick": 0.6}, {"kick_eV": 4.99, "outcome": "Cl leaves", "after_fs": 99, "steps_calculated": 47, "highest_rise_Å": 2.96, "kinetic_energy_along_the_normal_eV": 0.63, "binding_that_remains_eV": 0.44, "spare_eV": 0.15, "gained_by_changes_of_spin_state_eV": 0.01, "drift_of_the_total_energy_%_of_the_kick": 0.6}, {"kick_eV": 6.113, "outcome": "Cl leaves", "after_fs": 70, "steps_calculated": 35, "highest_rise_Å": 2.9, "kinetic_energy_along_the_normal_eV": 1.95, "binding_that_remains_eV": 0.44, "spare_eV": 1.48, "gained_by_changes_of_spin_state_eV": 0.01, "drift_of_the_total_energy_%_of_the_kick": 0.6}], "the_slowest_flight_that_left": {"about": "In r²SCAN, after the kick of 4.99 eV. The rise, the kinetic energy and the pull are along the normal, for the centre of mass of the kicked atoms with any ligands that hung on them, less any that have broken away. Their moment is that within the PAW spheres, which hold only part of it.", "columns": ["fs", "rise_Å", "kinetic_energy_eV", "the_cell's_potential_energy_eV", "pull_back_eV_per_Å", "moment_μB"], "rows": [[10.19, 0.51, 4.1, 0.86, 2.48, 0.0], [22.48, 1.04, 2.82, 1.99, 2.22, 0.0], [35.68, 1.51, 1.88, 2.87, 1.79, 0.0], [53.28, 2.01, 1.14, 3.64, 1.11, 0.3], [77.48, 2.54, 0.75, 3.94, 0.42, 0.43]], "hardest_pull_eV_per_Å": 2.5, "at_a_rise_of_Å": 0.6, "as_Cl_comes_clear": {"angle_from_the_normal_deg": 19, "kinetic_energy_of_its_sideways_motion_eV": 0.07, "kinetic_energy_of_the_slab_eV": 0.28, "largest_move_of_an_atom_of_the_slab_Å": 0.3}}, "least_energy_of_a_particle_that_could_give_the_kick": {"about": "By the kinematics of one elastic head-on collision, from the r²SCAN threshold. They hold only for one direct hit from behind the atom, as by an electron that has crossed a thin foil, and aren't thresholds for a plasma's ions.", "an_ion_eV": {"He": 13.4, "Ne": 5.28, "Ar": 4.9, "Kr": 5.84, "Xe": 7.29}, "an_electron_keV": 73.5}, "tests_of_the_method": {"The frozen removal energy in r²SCAN on a Γ-centred 3×3 mesh": {"eV": 4.15, "difference_eV": 0.0, "difference_%": 0.0}}, "structure": {"about": "In Å, with atoms counted from 0.", "cell": [[11.067, 0.0, 0.0], [0.0, 11.067, 0.0], [0.0, 0.0, 25.0]], "symbols": ["Si", "Si", "Ge", "Si", "Ge", "Si", "Ge", "Ge", "Ge", "Si", "Ge", "Si", "Si", "Si", "Ge", "Ge", "H", "H", "H", "H", "H", "H", "H", "H", "H", "H", "H", "H", "H", "H", "H", "H", "Si", "Ge", "Ge", "Si", "Ge", "Si", "Si", "Ge", "Si", "Ge", "Si", "Ge", "Si", "Ge", "Ge", "Si", "Ge", "Si", "Si", "Ge", "Si", "Ge", "Ge", "Si", "Ge", "Si", "Si", "Ge", "Ge", "Ge", "Si", "Si", "Si", "Ge", "Si", "Ge", "Si", "Ge", "Si", "Ge", "H", "H", "H", "H", "H", "H", "H", "H", "H", "Cl"], "positions": [[8.3, 5.533, 2.959], [0.0, 8.3, 2.959], [8.3, 0.0, 2.959], [0.0, 2.767, 2.959], [2.767, 5.533, 2.959], [5.533, 8.3, 2.959], [2.767, 0.0, 2.959], [5.533, 2.767, 2.959], [9.683, 4.15, 4.343], [1.383, 6.917, 4.343], [9.683, 9.683, 4.343], [1.383, 1.383, 4.343], [4.15, 4.15, 4.343], [6.917, 6.917, 4.343], [4.15, 9.683, 4.343], [6.917, 1.383, 4.343], [7.483, 4.721, 2.046], [9.133, 6.326, 2.044], [0.831, 9.102, 2.049], [10.237, 7.505, 2.044], [7.467, 10.225, 2.018], [9.121, 0.841, 2.006], [10.257, 1.954, 2.036], [0.807, 3.582, 2.037], [3.584, 6.371, 2.0], [1.93, 4.685, 2.029], [6.342, 9.119, 2.042], [4.724, 7.488, 2.036], [1.928, 10.234, 2.017], [3.598, 0.842, 2.015], [6.372, 3.599, 2.017], [4.704, 1.916, 2.021], [0.049, 5.528, 5.706], [2.756, 8.276, 5.75], [11.066, 0.046, 5.767], [2.729, 2.79, 5.673], [5.533, 5.533, 5.726], [8.28, 8.291, 5.688], [5.533, 11.051, 5.723], [8.333, 2.741, 5.789], [1.367, 4.123, 7.098], [4.159, 6.912, 7.234], [1.401, 9.706, 7.07], [4.09, 1.361, 7.037], [6.937, 4.165, 7.069], [9.698, 6.926, 7.041], [6.914, 9.662, 7.132], [9.718, 1.405, 7.236], [2.709, 5.463, 8.6], [5.57, 8.313, 8.615], [2.724, 11.023, 8.441], [5.525, 2.778, 8.378], [8.282, 5.55, 8.373], [11.098, 8.372, 8.45], [8.315, 11.05, 8.609], [0.045, 2.795, 8.56], [4.218, 4.081, 9.966], [6.991, 6.844, 9.855], [4.121, 9.733, 9.853], [6.833, 1.44, 9.938], [9.635, 4.244, 9.867], [1.317, 6.954, 9.962], [9.736, 9.644, 9.938], [1.418, 1.331, 9.849], [6.068, 5.081, 11.126], [8.79, 7.791, 11.148], [4.993, 0.454, 11.11], [7.778, 3.325, 11.177], [10.524, 6.056, 11.167], [2.907, 8.245, 11.277], [-0.081, 11.179, 11.197], [3.247, 2.183, 11.17], [5.735, 5.488, 12.52], [8.357, 8.151, 12.585], [8.182, 2.979, 12.627], [3.932, 7.247, 11.856], [0.635, 10.537, 12.33], [2.855, 2.503, 12.627], [2.237, 8.964, 12.457], [10.855, 5.651, 12.563], [-1.039, 12.166, 11.776], [5.509, -0.133, 13.039]], "held_atoms": [0, 1, 2, 3, 4, 5, 6, 7, 8, 9, 10, 11, 12, 13, 14, 15, 16, 17, 18, 19, 20, 21, 22, 23, 24, 25, 26, 27, 28, 29, 30, 31], "kicked_atoms": [81], "direction_of_the_kick": [0, 0, 1], "moves_of_over_0.2_Å_by_the_end_of_the_trial_at_4.99_eV": {"Si 58": [0.12, 0.07, 0.26], "Ge 59": [-0.05, -0.09, 0.2], "Si 66": [0.02, 0.09, 0.25], "Cl 81": [-0.32, 0.35, 2.96]}}, "run_times": ["r²SCAN relaxation in VASP (82 atoms): 365 s on 32 vCPUs (AMD EPYC).", "single point in VASP (r²SCAN), 7 runs (81 to 82 atoms): 105 to 315 s each on 32 vCPUs (AMD EPYC, Intel Xeon).", "single points of a free atom or molecule in VASP, in several spin states (r²SCAN) (1 atoms): 31 s on 16 vCPUs (AMD EPYC).", "a leg of a r²SCAN trajectory in VASP, 3 runs (82 atoms): 3,019 to 3,606 s each on 32 vCPUs (AMD EPYC).", "single points in VASP (r²SCAN, r²SCAN+rVV10, PBEsol, RPBE), 2 runs (81 to 82 atoms): 106 to 221 s each on 32 vCPUs (AMD EPYC).", "single points of a free atom or molecule in VASP, in several spin states (r²SCAN, r²SCAN+rVV10, PBEsol, RPBE) (1 atoms): 41 s on 16 vCPUs (AMD EPYC).", "r²SCAN single point in VASP, with Bader's charges by critic2 (82 atoms): 233 s on 32 vCPUs (AMD EPYC).", "single points in VASP (r²SCAN, HSE06), 2 runs (81 to 82 atoms): 779 to 1,268 s each on 32 vCPUs (AMD EPYC).", "single points of a free atom or molecule in VASP, in several spin states (r²SCAN, HSE06) (1 atoms): 42 s on 16 vCPUs (Intel Xeon)."]}